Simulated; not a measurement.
{"formula": "Ba2Ru3O10", "space_group": "C2/m", "property": "Mössbauer parameters", "of": {"nucleus": "99Ru"}, "method": {"name": "r²SCAN", "program": "dft", "known_error": "In our tests its isomer shifts missed 11 measured ones by 0.06 mm/s on average, of a range of 1.9."}, "notes": ["The parameters are for atoms at rest. Velocities are for the γ ray of 89.4 keV. The coupling is eQVzz, for the excited level's tabulated quadrupole moment Q of +231 mb (Stone, IAEA, INDC(NDS)-0833, 2021). A site's number counts its element's sites in the structure's order.", "The hyperfine field rests on the calculated magnetic order, leaves out its orbital and dipolar parts, which can be as large, and isn't given as a value. In our tests on two oxides, with parallel spins, it was 0.9 and 2.9 times the measured one.", "The isomer shift is against Ru metal, from the density at the nucleus by a straight line that is fitted to the measured shifts of 11 sites. Four of those are complex ions, which we calculated in salts of our own choice. We haven't compared this nucleus's calculated couplings with measured ones.", "The gradients are those of the magnetic state, whose order, uneven filling of the orbitals or slight distortion can give a site a gradient or an asymmetry that the structure's symmetry forbids.", "The gradient at Ru depends on how its open d shell is filled, which spin–orbit coupling, left out here, can change. In our tests on four salts of Fe with nearly degenerate d orbitals, the splittings were mostly 1.6 to 3 times too large.", "A range runs over a site's atoms, which the magnetic state makes differ.", "The remaining notes are on the crystal's structure and ground state.", "Without a U, r²SCAN can turn an insulating oxide or halide with moments into a metal.", "r²SCAN can give a metal moments that are too large, or that the real one lacks, and can choose the wrong order."], "caution": "Some of these results are doubtful; see the notes after them.", "structure": {"cell": {"a": 18.344, "b": 5.856, "c": 7.826, "beta": 112.14}, "sites": [["Ba", "4i", 0.1117, 0, 0.7279], ["Ba", "4i", 0.2133, 0, 0.2988], ["Ru", "4g", 0, 0.2603, 0], ["Ru", "4i", 0.3189, 0, 0.9822], ["Ru", "4i", 0.4184, 0, 0.5259], ["O", "4e", 0.25, 0.25, 0], ["O", "4h", 0, 0.2951, 0.5], ["O", "4i", 0.0198, 0, 0.1616], ["O", "4i", 0.269, 0, 0.7324], ["O", "4i", 0.3633, 0, 0.2625], ["O", "4i", 0.4747, 0, 0.8042], ["O", "8j", 0.1082, 0.2657, 0.0191], ["O", "8j", 0.1367, 0.2599, 0.4566]], "relaxed_in": "r²SCAN", "starting_structure": "a calculated one from the Alexandria database"}, "values": {"sites": {"Ru1": {"isomer_shift_mm_per_s": -0.05, "quadrupole_coupling_mm_per_s": null, "contact_hyperfine_field_T": null}, "Ru2": {"isomer_shift_mm_per_s": 0.06, "quadrupole_coupling_mm_per_s": {"from": -0.28, "to": -0.23}, "Vzz_1e21_V_per_m2": {"from": -3.59, "to": -3.0}, "asymmetry": {"from": 0.72, "to": 0.74}, "Vzz_axis": "towards a neighbouring O", "contact_hyperfine_field_T": null}, "Ru3": {"isomer_shift_mm_per_s": 0.31, "quadrupole_coupling_mm_per_s": 0.39, "Vzz_1e21_V_per_m2": 5.04, "asymmetry": {"from": 0.42, "to": 0.47}, "contact_hyperfine_field_T": null}}, "mean_isomer_shift_mm_per_s": 0.11}, "ground_state": {"method": "r²SCAN", "program": "dft", "energy_above_hull_meV_per_atom": 24, "magnetic_order": "ferrimagnetic"}, "notes_on_the_results": {"notes": ["At Ru1 the quadrupole coupling comes out as 0.14 mm/s in size. That isn't given as a value, since a coarser mesh of k-points changes it by 0.05 mm/s.", "At Ru1 the calculation gives a contact hyperfine field of size 33.2 T.", "At Ru2 the calculation gives a contact hyperfine field of size 40.2 T.", "At Ru3 the calculation gives a contact hyperfine field of size 26.5 T.", "By Löwdin's projections, Ru2's d orbitals hold 6.01 electrons, and dxy + dx²−y² − (dxz + dyz)/2 − dz² is −0.04, with z along the axis of Vzz; Ru3's d orbitals hold 5.92 electrons, and dxy + dx²−y² − (dxz + dyz)/2 − dz² is +0.11, with z along the axis of Vzz. These counts move charge from anions to cations, so they compare only between sites with like neighbours, and to about 0.03 electron. A positive imbalance makes Vzz more positive, but uneven p orbitals, which aren't counted, often outweigh it.", "The remaining notes are on the crystal's structure and ground state.", "In its magnetic order, a distortion strains the crystal by up to 0.5% and shifts atoms by up to 0.08 Å, which is averaged out in the structure that is given.", "The ground state leaves out spin–orbit coupling, which is strong on Ru, and can change or remove the moments, and with them the order and any gap."]}, "run_times": {"this_property": ["r²SCAN single point with electric field gradients, 2 runs (60 atoms, spin-polarised): 5.4 min (80 k-points) and 22 min (150 k-points) on 16 vCPUs (AMD EPYC).", "r²SCAN single point (60 atoms, 5×5×5 k-mesh, spin-polarised): 22 min on 16 vCPUs (AMD EPYC).", "Together these used 13 vCPU-hours."]}}